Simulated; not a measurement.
{"fragment": "H", "formula": "H", "covered_by": "H*, 14 in the cell, or 13.0 a nm²", "face": "RuAl(100)", "about": "Part of a network of reactions for the thermal atomic layer deposition of RuAl on itself. The slab was cut from the crystal at rev-vdW-DF2's lattice (a = 2.993 Å), and is 8.8 Å thick, with its lowest 57% of atoms held and Al outermost. In rev-vdW-DF2 it had the lowest surface energy of 8 endings of 5 low-index faces that aren't polar, each in its smallest cell, at chemical potentials midway between those of the film's equilibria with its two neighbouring solids. In rev-vdW-DF2's tests of this slab with Cl, CO and an adatom, a finer k-mesh than the energies' moved an energy of adsorption by up to 0.02 eV (0.9%), a wider cell (where the site was the same) by 0.02 eV (0.9%), and more held layers by 0.02 eV (1.2%), where the percentages are of those energies' mean size.", "method": "Plane-wave PAW DFT in our DFT code. rev-vdW-DF2 made the structures and vibrations, from starts that learned potentials proposed, and r²SCAN+rVV10, optB88-vdW and RPBE are single points on those structures. optB88-vdW is close kin to rev-vdW-DF2, so their agreement shows little. RPBE has no dispersion, so it binds large fragments too weakly, to the slab and to each other. A star marks what is adsorbed. Energies are electronic, with no zero-point energy unless they say so. PET-MAD ran with D3 dispersion. The slab is Al48Ru36, with its lowest 48 atoms held, in a cell of 1.07 nm² by 25 Å, with a dipole correction. Its k-mesh is 2×2 shifted for structures and 3×3 for energies, which are extrapolated from a Gaussian smearing of 0.2 eV. Each energy had a search for lower electronic states. rev-vdW-DF2's also tested for a magnet, and the other methods have spin only where it found one. In a bond or a structure the slab's atoms are marked (s) and the layer's (l), and z is from the slab's highest atom under the layer alone. Atoms count as bonded within 1.22 times the sum of their covalent radii plus 0.1 Å, and hollows of different stacking aren't told apart. Wavenumbers are with the slab held still, so by the reduced mass the stretch of a bond to one of its atoms is too low, by up to about half where that atom is much the lighter. The layer is held still too, so the stretch of a heavy atom's bond to one of its light atoms can be several times too low. The layer's copies are spectators, and whatever the equation names is added to them. Every structure has that same count, which stay whole on the slab but are arranged anew, and its energy is taken against the layer alone, as its own search arranged it, which needn't be the lowest way. What is added can squeeze the spectators into the rest of a small cell, which can cost more than on a wide face at this coverage. Only a metal atom that is added, bare or in a complex, may bond to spectators, and not if one of its ligands is their like. Any other bond to one counts as another species, and so as another step. Whether such a layer would form, or last at a process's temperature, isn't tested here.", "the_layer_alone_in_rev-vdW-DF2": {"copies_by_their_bonds": {"H to 1 Ru": 8, "H to 1 Al": 6}}, "known_errors": ["Against 9 binding energies of H, O and small molecules on Ru, Rh and Ir, derived from measurements, the mean absolute error was 0.33 eV (29% of the mean size) in rev-vdW-DF2, 0.49 (43%) in r²SCAN+rVV10, 0.33 (29%) in optB88-vdW and 0.29 (25%) in RPBE. In rev-vdW-DF2, all of them were too strong. RPBE's error is mostly that of NH₃ and two alkanes, which it binds too weakly or not at all. In rev-vdW-DF2, 7 differences between them of over 0.2 eV (0.61 on average) were 25% off, and 100% had the right sign. So rev-vdW-DF2 missed our pass mark (0.2 eV and 25%, with differences under 50% off and 85% right in sign). Trends between faces are barely tested. No measured case had a halogen, a precursor or a large ligand, or was on Mo or a compound.", "That check is of clean faces. Among spectators only two values were checked, water's binding among O on Ru and CO's barrier to burning among O on Rh (with 0.44 of a layer, against the measured 0.5), and the mean absolute error was 0.18 eV (20% of the mean size) in rev-vdW-DF2, 0.33 (37%) in r²SCAN+rVV10, 0.18 (21%) in optB88-vdW and 0.27 (30%) in RPBE. These are too few for a pass.", "A lower arrangement may exist. A fragment that is no step's reactant has seldom had such a start.", "Of 161 random states and tops on covered faces, a search twice as long from another seed found one lower by over 0.1 eV for 29 (18%), by 1.12 eV at most, and only a higher one for 25. It found one for 1 of the 2 that had none.", "In 14 random cases with no spin in the narrower cells, VASP's r²SCAN+rVV10 gave the saddles' heights over their two ends within 0.008 eV of this program's on average (1.0% of their mean size), and 0.04 eV at worst."], "search": "The learned potential PET-MAD relaxed 68 starts, and then 32 changes to the lowest. One more had DFT's state on the clean face, held while the spectators settled. Some were set aside, as it bonded to a spectator (3 starts). Another learned potential relaxed the lowest again. DFT relaxed 5 of the proposed structures.", "reaction": "0.5 H2(g) → H*", "its_energy_eV": {"covered": {"rev-vdW-DF2": -0.31, "r²SCAN+rVV10": -0.25, "optB88-vdW": -0.36, "RPBE": -0.23, "range": "0.13 eV, 45% of their mean size (0.11 eV without RPBE)", "signs": "agree"}, "clean": {"rev-vdW-DF2": -0.19, "r²SCAN+rVV10": -0.1, "optB88-vdW": -0.25, "RPBE": -0.16}}, "rise_from_the_clean_face_eV": {"rev-vdW-DF2": -0.12, "r²SCAN+rVV10": -0.15, "optB88-vdW": -0.12, "RPBE": -0.06, "range": "0.09 eV, 80% of their mean size (0.03 eV without RPBE)", "signs": "agree"}, "in_rev-vdW-DF2": {"bonded": "H to 1 Ru", "bonded_on_the_clean_face": "H to 1 Al", "bonds_to_the_slab_Å": {"H1–Ru(s)": [1.67]}, "bader_charge_e": -0.43, "work_function_eV": {"the_layer_alone": 5.17, "with_it": 5.53}, "wavenumbers_cm-1": "605 730 1743", "to_the_nearest_spectators_Å": ["H1–H(l) 2.50", "H1–H(l) 2.53", "H1–H(l) 2.54"], "structure_Å": "H1 0.00 0.00 0.21; Ru(s) -0.01 -0.01 -1.46; H(l) 2.07 0.39 1.57; H(l) -2.05 -0.58 1.57; H(l) -0.47 2.08 1.58"}, "run_times": ["a search for a fragment's layers with the learned potential PET-MAD (109 atoms): 948 s on 16 vCPUs (AMD EPYC).", "anneals by molecular dynamics, and relaxations with a learned potential, and not DFT (98 atoms): 107 s on one shared H100.", "relaxations with a learned potential, and not DFT, 2 runs (98 to 99 atoms): 1 s each on one shared H100.", "rev-vdW-DF2 relaxation of a slab in our DFT code, 10 runs (98 to 99 atoms): 30 to 92 s each on 16 vCPUs (AMD EPYC, Intel Xeon).", "rev-vdW-DF2 single point on a slab in our DFT code, with a search for lower electronic states, 4 runs (98 to 99 atoms): 25 to 739 s each on 16 vCPUs (AMD EPYC, Intel Xeon).", "a search for a fragment's poses with the learned potential PET-MAD (85 atoms): 38 s on 16 vCPUs (AMD EPYC).", "a search for a fragment's poses among spectators with the learned potential PET-MAD (99 atoms): 136 s on 16 vCPUs (Intel Xeon).", "a search for spectators' places around a held fragment with the learned potential PET-MAD (99 atoms): 81 s on 16 vCPUs (AMD EPYC).", "r²SCAN+rVV10 single point on a slab in our DFT code, with a search for lower electronic states, 2 runs (98 to 99 atoms): 123 to 186 s each on 16 vCPUs (AMD EPYC, Intel Xeon).", "optB88-vdW single point on a slab in our DFT code, with a search for lower electronic states, 2 runs (98 to 99 atoms): 36 to 55 s each on 16 vCPUs (AMD EPYC).", "RPBE single point on a slab in our DFT code, with a search for lower electronic states, 2 runs (98 to 99 atoms): 35 to 60 s each on 16 vCPUs (AMD EPYC, Intel Xeon).", "rev-vdW-DF2 force constants of an adsorbate by finite differences in our DFT code (99 atoms): 66 s on 16 vCPUs (AMD EPYC)."]}